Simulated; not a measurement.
{"material": "Pnma NiSi(001) on I4/mcm Mo₅Si₃(100)", "family": "joints between two conductors", "design": {"substrate": "Mo5Si3", "film": "NiSi", "fit": 1}, "method": "One abrupt interface between two stoichiometric slabs in vacuum, at 0 K, with the film strained to the substrate. Indices are on the axes of each space group's standard setting. Each crystal was relaxed beforehand in r²SCAN+rVV10 in VASP. The learned potential PET-MAD ranked its faces and endings, and with D3 chose the arrangement, and but for magnetic metals and some other magnets set the film's thinning and inner displacements and each slab's far face, which DFT holds as they are. r²SCAN+rVV10 in our DFT code (PAW, 480 eV, dipole correction) relaxed up to 6 Å on each side of the interface, and the same atoms of each slab alone, for up to three pairs of endings. The values are those of the pair with the highest work of separation less the cost of its two cuts, which is the potential's less what the bare slabs gain in DFT.", "check_against_measurements": {"summary": "The works were compared with published values for 30 pairs. The 6 pairs of solid elements, whose values rest on estimated surface energies, were 0.27 J/m² off (root mean square), but the 24 of a metal on a carbide, nitride or boride, mostly measured as liquid drops and then raised by 28% (the median by which the solid metals' calculated surface energies exceed their liquids' measured surface tensions), were 1.3 J/m² too high on average, and their differences hardly beat predicting none (1.15 against 1.26 J/m²). The work functions of 41 faces, nearly all of elements, were 0.31 eV off, and 0.11 eV too low on average. Works between other compounds, and the distance, are unchecked. About a fifth of the library was added after this comparison: most of its magnets, ordered alloys and semimetals, every crystal of over 24 atoms, and those with Pr, Nd or a noble gas.", "properties": {"work of separation": {"bar": "missed, with an error in a change of 1.18 J/m², against a bar of 0.45 and 1.44 for predicting no change", "least_change_taken_as_resolved": "1.45 J/m²"}, "contact potential": {"bar": "missed, with an error in a change of 0.41 eV, against a bar of 0.30 and 0.82 for predicting no change", "least_change_taken_as_resolved": "0.45 eV"}}}, "warnings": ["Nothing tests how far the two crystals would react in time, or whether this interface could be grown. Other faces, endings or oxygen contents can give very different values."], "substrate": {"formula": "Mo5Si3", "space_group": "I4/mcm", "lattice_lengths_A": [9.634, 9.634, 4.892], "face": "(100)", "cells_in_the_ending": 1, "outer_planes_before_relaxing": "Mo₂, Mo₂Si₂ at 0.7 Å, Mo₂ at 1.5 Å, Si₂ at 2.4 Å", "on_the_relaxed_bare_face": "each element's outermost atom lies at a depth of 0.0 Å for Mo and 0.2 Å for Si", "bare_work_function_eV": 4.33}, "film": {"formula": "NiSi", "space_group": "Pnma", "lattice_lengths_A": [5.109, 3.329, 5.567], "face": "(001)", "cells_in_the_ending": 1, "outer_planes_before_relaxing": "Si, Ni at 0.6 Å, Ni at 1.3 Å, Si at 1.9 Å", "on_the_relaxed_bare_face": "each element's outermost atom lies at a depth of 0.0 Å for Si and 1.1 Å for Ni", "note": "The lattice lengths are the unstrained crystal's, and the bare levels the strained film's.", "bare_work_function_eV": 4.76}, "fit": "3 cells of NiSi(001) on 1 of Mo₅Si₃(100), with [100] along [001], in 47.1 Å² and 108 atoms; the film is strained by −3.5% and −4.2% in the plane and +5.0% along its normal", "values": {"work_of_separation_J_per_m2": 4.19, "shortest_distance_across_A": 2.42, "contact_potential_eV": 0.44}, "standard_errors": {}, "definitions": {"work_of_separation_J_per_m2": "The energy to part the interface into two relaxed slabs, with the film still strained.", "shortest_distance_across_A": "The shortest distance between an atom of the substrate and one of the film.", "contact_potential_eV": "The film's work function less the substrate's, on the bare faces that join."}, "search": ["the learned potential PET-MAD, with D3's dispersion, relaxed 30 placings of 3 pairs of endings, and has a work of separation of 4.60 J/m² for this one", "Mo₅Si₃ ends, before relaxing and in one cell of its face, in Mo₂, Mo₂Si₂ at 0.7 Å, Mo₂ at 1.5 Å, Si₂ at 2.4 Å", "NiSi ends, before relaxing and in one cell of its face, in Si, Ni at 0.6 Å, Ni at 1.3 Å, Si at 1.9 Å"], "other_endings": ["in the same DFT with Mo₅Si₃ ending in Si₂, Mo₂ at 0.5 Å, Mo₂ at 1.0 Å, Si₂ at 1.6 Å, which ranks 0.62 J/m² behind: contact potential +0.16 eV and work of separation 3.58 J/m², with a bare work function of 4.60 eV for Mo₅Si₃ and Ni–Si nearest across (its joined cell's furthest atom, of Si, moved 1.23 Å; less sure, for a rearranged joined cell)", "in the same DFT with Mo₅Si₃ ending in Mo₂, Si₂ at 1.0 Å, Mo₂ at 1.9 Å, Mo₂Si₂ at 2.7 Å, which ranks 0.68 J/m² behind: contact potential +0.58 eV and work of separation 3.28 J/m², with a bare work function of 4.18 eV for Mo₅Si₃ and Ni–Si nearest across (its joined cell's furthest atom, of Ni, moved 1.21 Å; less sure, for a rearranged joined cell)"], "bonding": "shortest distance across 2.42 Å (Si–Mo, the film's atom first); contacts within 1.17 times their covalent radii and 0.7 Å of both atoms' shortest: Si–Mo 19.1 per nm² at 2.42–2.88 Å, Ni–Mo 12.7 per nm² at 2.54–3.09 Å, Si–Si 2.1 per nm² at 2.57 Å", "structure": {"cell_A": [[4.892, 0.0, 0.0], [0.0, 9.634, 0.0], [0.0, 0.0, 43.2]], "symbols": "Si Si Mo Mo Mo Mo Si Si Mo Mo Mo Mo Si Si Mo Mo Si Si Mo Mo Mo Mo Si Si Mo Mo Mo Mo Si Si Mo Mo Si Si Mo Mo Mo Mo Si Si Mo Mo Mo Mo Si Si Mo Mo Si Ni Ni Si Si Ni Ni Si Si Ni Ni Si Si Ni Ni Si Si Ni Ni Si Si Ni Ni Si Si Ni Ni Si Si Ni Ni Si Si Ni Ni Si Si Ni Ni Si Si Ni Ni Si Si Ni Ni Si Si Ni Ni Si Si Ni Ni Si Si Ni Ni Si", "substrate_atoms": 48, "positions_from_the_learned_potential_A": [[2.43, 1.57, 7.46], [0.0, 8.07, 7.46], [2.45, 4.0, 8.17], [0.0, 5.63, 8.17], [4.89, 0.71, 8.56], [2.45, 8.92, 8.57], [0.01, 3.2, 8.94], [2.45, 6.43, 8.94], [0.0, 7.47, 9.93], [2.45, 2.17, 9.93], [3.67, 4.82, 10.64], [1.22, 4.82, 10.64], [3.67, 0.0, 10.67], [1.22, 0.0, 10.67], [0.0, 2.19, 11.37], [2.45, 7.45, 11.38], [0.0, 6.43, 12.27], [2.45, 3.2, 12.27], [0.0, 8.89, 12.8], [2.45, 0.74, 12.8], [2.45, 5.56, 13.3], [4.89, 4.08, 13.3], [2.45, 8.02, 13.85], [4.89, 1.61, 13.85], [2.45, 2.66, 14.72], [4.89, 6.97, 14.72], [1.22, 0.0, 15.46], [3.67, 0.0, 15.46], [1.22, 4.82, 15.46], [3.67, 4.82, 15.46], [2.45, 6.97, 16.17], [0.0, 2.66, 16.19], [2.45, 1.61, 17.09], [4.89, 8.02, 17.03], [2.45, 4.07, 17.61], [4.89, 5.56, 17.59], [0.01, 0.71, 18.14], [2.44, 8.9, 18.13], [4.87, 3.22, 18.6], [2.48, 6.44, 18.6], [0.06, 7.49, 19.43], [2.39, 2.16, 19.56], [3.68, 4.85, 20.28], [1.23, 4.84, 20.2], [3.67, 9.59, 20.31], [1.28, 9.58, 20.42], [4.82, 2.12, 20.8], [2.57, 7.4, 20.94], [2.55, 0.62, 35.74], [4.03, 8.65, 35.1], [1.62, 8.65, 34.46], [0.12, 0.62, 33.86], [3.22, 8.65, 32.93], [1.7, 0.62, 32.22], [4.16, 0.62, 31.61], [0.78, 8.65, 30.9], [2.56, 0.62, 30.04], [4.08, 8.64, 29.34], [1.63, 8.64, 28.69], [0.12, 0.62, 27.99], [3.23, 8.66, 27.12], [1.71, 0.62, 26.38], [4.15, 0.66, 25.78], [0.72, 8.63, 25.09], [2.65, 0.55, 24.08], [4.04, 8.31, 23.46], [1.57, 8.54, 22.96], [0.06, 0.5, 22.6], [2.55, 3.83, 35.74], [4.03, 2.22, 35.1], [1.62, 2.23, 34.46], [0.12, 3.83, 33.86], [3.22, 2.22, 32.93], [1.7, 3.83, 32.22], [4.16, 3.83, 31.61], [0.78, 2.22, 30.9], [2.56, 3.83, 30.04], [4.08, 2.22, 29.34], [1.63, 2.22, 28.69], [0.12, 3.83, 27.99], [3.22, 2.23, 27.12], [1.72, 3.83, 26.4], [4.16, 3.81, 25.78], [0.85, 2.23, 25.04], [2.62, 3.92, 24.12], [4.09, 2.28, 23.59], [1.68, 2.26, 22.86], [0.13, 3.98, 22.39], [2.55, 7.04, 35.74], [4.03, 5.44, 35.1], [1.62, 5.44, 34.46], [0.12, 7.04, 33.86], [3.22, 5.43, 32.93], [1.7, 7.04, 32.22], [4.16, 7.04, 31.61], [0.78, 5.43, 30.9], [2.56, 7.04, 30.04], [4.08, 5.43, 29.34], [1.63, 5.43, 28.69], [0.12, 7.04, 27.99], [3.23, 5.41, 27.13], [1.71, 7.04, 26.46], [4.15, 7.02, 25.83], [0.77, 5.43, 25.07], [2.49, 7.01, 24.33], [4.08, 5.65, 23.51], [1.67, 5.53, 22.85], [0.13, 6.9, 21.83]], "relaxed_positions_A": [[2.43, 1.57, 7.46], [0.0, 8.07, 7.46], [2.45, 4.0, 8.17], [0.0, 5.63, 8.17], [4.89, 0.71, 8.56], [2.45, 8.92, 8.57], [0.01, 3.2, 8.94], [2.45, 6.43, 8.94], [0.0, 7.47, 9.93], [2.45, 2.17, 9.93], [3.67, 4.82, 10.64], [1.22, 4.82, 10.64], [3.67, 0.0, 10.67], [1.22, 0.0, 10.67], [0.0, 2.19, 11.37], [2.45, 7.45, 11.38], [0.0, 6.43, 12.27], [2.45, 3.2, 12.27], [0.0, 8.89, 12.8], [2.45, 0.74, 12.8], [2.45, 5.56, 13.3], [4.89, 4.08, 13.3], [2.45, 8.02, 13.85], [4.89, 1.61, 13.85], [2.45, 2.66, 14.72], [4.89, 6.97, 14.72], [1.22, 0.0, 15.46], [3.67, 0.0, 15.46], [1.22, 4.82, 15.46], [3.67, 4.82, 15.46], [2.45, 6.97, 16.18], [-0.0, 2.65, 16.19], [2.45, 1.6, 17.09], [4.9, 8.03, 17.02], [2.45, 4.05, 17.62], [4.91, 5.56, 17.6], [0.01, 0.71, 18.14], [2.45, 8.89, 18.11], [4.88, 3.21, 18.62], [2.46, 6.41, 18.61], [0.05, 7.48, 19.44], [2.39, 2.16, 19.57], [3.68, 4.85, 20.28], [1.27, 4.8, 20.25], [3.66, 9.59, 20.32], [1.28, 9.58, 20.41], [4.81, 2.11, 20.83], [2.56, 7.39, 20.92], [2.52, 0.63, 35.8], [4.01, 8.66, 35.16], [1.6, 8.66, 34.52], [0.1, 0.63, 33.91], [3.2, 8.66, 32.99], [1.68, 0.63, 32.28], [4.13, 0.63, 31.67], [0.76, 8.66, 30.96], [2.54, 0.63, 30.09], [4.05, 8.66, 29.39], [1.61, 8.66, 28.75], [0.09, 0.63, 28.05], [3.21, 8.69, 27.15], [1.68, 0.63, 26.44], [4.13, 0.68, 25.82], [0.7, 8.65, 25.13], [2.64, 0.53, 24.08], [4.03, 8.29, 23.48], [1.56, 8.51, 22.98], [0.06, 0.47, 22.61], [2.52, 3.84, 35.8], [4.01, 2.24, 35.16], [1.6, 2.24, 34.52], [0.1, 3.84, 33.91], [3.2, 2.24, 32.99], [1.68, 3.84, 32.28], [4.13, 3.84, 31.67], [0.76, 2.24, 30.96], [2.54, 3.84, 30.09], [4.05, 2.23, 29.39], [1.61, 2.23, 28.75], [0.09, 3.84, 28.05], [3.2, 2.23, 27.18], [1.69, 3.82, 26.45], [4.14, 3.81, 25.83], [0.84, 2.24, 25.07], [2.62, 3.93, 24.15], [4.08, 2.26, 23.61], [1.65, 2.29, 22.91], [0.09, 3.99, 22.39], [2.52, 7.05, 35.8], [4.01, 5.45, 35.16], [1.6, 5.45, 34.52], [0.1, 7.05, 33.91], [3.2, 5.45, 32.99], [1.68, 7.05, 32.28], [4.13, 7.05, 31.67], [0.76, 5.45, 30.96], [2.54, 7.05, 30.09], [4.05, 5.44, 29.39], [1.61, 5.45, 28.75], [0.09, 7.05, 28.05], [3.2, 5.41, 27.17], [1.69, 7.05, 26.53], [4.13, 7.04, 25.87], [0.74, 5.43, 25.12], [2.46, 7.02, 24.38], [4.07, 5.68, 23.54], [1.64, 5.55, 22.9], [0.11, 6.89, 21.82]], "largest_force_eV_per_A": 0.021}, "run_times": ["structure search with the learned potential PET-MAD and D3 (108 atoms): 235 s on 16 vCPUs (AMD EPYC).", "r²SCAN+rVV10 relaxation of a slab in our DFT code, 7 runs (48 to 108 atoms): 86 to 659 s each on 16 vCPUs (Intel Xeon).", "r²SCAN+rVV10 single point of a slab in our DFT code, 7 runs (48 to 108 atoms): 58 to 715 s each on 16 vCPUs (Intel Xeon)."]}